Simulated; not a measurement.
{"material": "amorphous SiO₂/largely crystalline HfO₂ with an oxide layer of In", "family": "dipole layers between amorphous silica and largely crystalline hafnia", "design": {"dopant": "In", "codopant": null, "share": 50}, "added_cations_1e14_per_cm2": {"In": 7.26}, "method": "Learned potentials made this structure. NEP89 quenched the two films, and PET-MAD relaxed them, and then, with every mass set to 25 u, melted the middle of the stack at 5000 K, held it at 3200 K for 4.5 ps, cooled it to 1400 K in 9 ps and then to 100 K, and relaxed it. r²SCAN at 500 eV (PAW, Γ point, dipole correction) then relaxed it for up to 12 steps, towards 0.12 eV/Å. Atoms tagged 0 stayed where the potentials put them, and those tagged 2 moved as one body. The undoped stacks' and crystalline oxides' values were calculated beforehand in the DFT code, with the same PAW files. A threshold shift is the vacuum step of a blank, which is the same stack with a layer of HfO₂, less this stack's.", "check_against_measurements": "This method missed its check: for six elements, differences between mean shifts were 0.32 V off, where 0.25 was allowed and predicting no change gives 0.44. That supports a large change's direction, and not its size. The other quantities are unchecked. No measured shift was compared for In.", "limits": "There is no silicon channel, gate metal or fixed charge, and the layer was put at the interface by hand. The potentials have no explicit long-range electrostatics. PET-MAD's energies favour large dipoles more than r²SCAN's do, so it probably exaggerates differences between layers. The slab's free faces can set its gap. The melt's height is fixed by an assumed volume for each oxide, which the added thickness mostly repeats.", "note": "This is one small glass. Its step scatters from glass to glass by 0.6 to 1.2 V, depending on the layer, so only the mean of many is a prediction. A state's shares are as the DFT code divides it among the atoms, and another division would give other shares.", "zero_of_the_shifts": "The blank only adds HfO₂ to HfO₂, which should shift nothing, yet its vacuum step lies 0.26 ± 0.05 V from that of the stack with no layer, for an unknown cause. So the zero of these shifts is unsure by about that much, and those from the blank were mostly more negative than the measured ones. This layer's mean shift is negative from the blank and positive from the stack with no layer, so the calculation doesn't show which way it moves a threshold.", "threshold_shift_of_all_cells_V": {"mean": -0.026, "standard_error": 0.066, "cells": 124, "mean_from_the_stack_with_no_layer": 0.25}, "r2SCAN": {"vacuum_step_hafnia_less_silica_eV": -0.163, "slab_gap_eV": 2.582, "highest_filled_state_shares": {"O": 0.95, "Si": 0.0, "Hf": 0.04, "In": 0.0}, "lowest_empty_state_shares": {"O": 0.56, "Si": 0.03, "Hf": 0.07, "In": 0.34}, "threshold_shift_V": -1.103, "largest_force_left_eV_per_angstrom": 0.118, "dopants": {"In": {"effective_coordination_number": 4.8, "oxygen_bond_angstrom": 2.15, "share_of_its_oxygens_on_Si": 0.32, "share_of_its_oxygens_on_Hf": 0.79}}, "Si_O_Si_bridges": 42, "oxygens_on_one_Si": 12, "O_O_bonds": 0}, "structure_from_the_learned_potentials": {"cell_angstrom": [10.5, 10.5, 29.0], "elements": "O O Si O O O O O O Si Si O Si Si Si O O O Si O O O Si O O O Si Si O O Si O O O Si O Si O O Si O O O O O Si O Si O Si Si O O Si Si Si O O O O O Si O O O O Si Si O O O O Hf O O Hf Hf O O Hf O O O Hf O O O O O O O O O Hf O O O Hf Hf O O Hf O Hf O O Hf O Hf O Hf O O O Hf O Hf Hf O O O O O Hf Hf O Hf Hf Hf Hf O O O O O O Hf O O O O Hf O O O O O O O In O In O In O In O O In In In O O In", "tags": "01111011100000101111101111100001011011100010001001100011011011101101010121122121111122211211222211222111122221212111122222112112111111221122222211111111111111111111", "positions_angstrom": [[4.499, 5.243, 8.136], [1.982, 2.388, 9.768], [5.19, 4.993, 12.248], [7.478, 8.435, 13.139], [3.184, 8.452, 12.251], [5.368, 9.921, 7.966], [6.673, 1.256, 12.569], [8.735, 0.34, 11.04], [9.943, 7.18, 10.421], [0.792, 3.009, 8.786], [7.914, 2.068, 6.512], [8.447, 5.785, 8.645], [2.76, 0.124, 5.772], [0.438, 2.083, 6.001], [8.59, 6.341, 10.141], [2.792, 8.955, 5.358], [1.32, 6.446, 12.031], [0.781, 1.254, 11.904], [0.115, 7.53, 11.862], [5.907, 6.433, 12.674], [9.745, 7.232, 13.208], [0.823, 3.657, 5.617], [4.082, 8.552, 10.921], [6.193, 0.794, 9.975], [7.379, 7.296, 10.622], [7.681, 2.72, 10.62], [2.069, 2.216, 11.383], [3.788, 9.513, 8.159], [1.086, 4.467, 8.067], [6.609, 2.054, 5.507], [2.963, 7.455, 6.189], [4.344, 7.167, 10.099], [4.731, 3.863, 5.882], [9.548, 0.484, 13.504], [4.216, 5.611, 9.676], [4.02, 1.155, 5.353], [2.255, 5.166, 11.716], [0.261, 9.161, 11.821], [5.568, 8.91, 11.535], [8.201, 5.135, 7.188], [9.337, 1.757, 5.759], [6.716, 5.608, 6.619], [3.539, 5.432, 15.417], [8.079, 3.522, 7.216], [2.84, 0.066, 7.391], [6.01, 0.874, 8.381], [5.288, 4.824, 10.626], [5.057, 2.26, 6.039], [9.622, 5.495, 6.418], [9.014, 3.522, 11.01], [7.3, 1.21, 11.086], [3.342, 8.028, 7.666], [1.396, 0.926, 5.311], [5.08, 5.308, 6.606], [3.098, 3.857, 15.639], [8.599, 7.859, 14.154], [7.493, 1.018, 7.702], [1.544, 3.701, 11.987], [3.608, 5.24, 12.611], [1.676, 6.366, 6.206], [2.721, 5.17, 10.156], [6.6, 7.743, 11.956], [10.059, 3.231, 9.809], [4.261, 6.503, 5.808], [3.523, 9.57, 9.785], [8.628, 5.08, 11.134], [0.707, 5.04, 6.555], [10.027, 0.105, 12.025], [0.707, 1.94, 7.583], [3.382, 1.771, 12.168], [5.08, 1.998, 7.652], [9.366, 3.132, 12.556], [8.955, 4.75, 22.15], [2.241, 8.25, 15.466], [3.72, 9.28, 17.903], [3.704, 2.163, 23.255], [7.204, 2.164, 23.257], [7.261, 3.543, 18.578], [5.453, 6.112, 23.63], [0.246, 9.441, 19.386], [10.442, 3.956, 18.368], [1.506, 7.658, 19.594], [8.932, 5.144, 20.054], [0.395, 2.271, 13.966], [0.2, 8.886, 21.874], [8.956, 3.308, 23.679], [3.703, 8.886, 21.871], [5.256, 1.087, 17.743], [5.216, 9.85, 20.017], [3.708, 6.164, 21.672], [5.785, 3.748, 13.043], [0.144, 1.261, 18.981], [7.198, 8.885, 21.872], [8.948, 9.998, 22.157], [7.202, 6.166, 21.672], [8.949, 0.864, 23.629], [7.986, 1.454, 17.242], [0.201, 5.925, 19.347], [5.451, 10.002, 22.16], [7.208, 3.636, 21.863], [1.953, 3.305, 23.673], [1.482, 2.72, 18.603], [5.785, 7.316, 19.489], [3.854, 0.699, 19.191], [8.882, 9.977, 20.039], [0.204, 6.166, 21.67], [5.456, 4.752, 22.148], [5.452, 0.867, 23.636], [0.2, 7.409, 23.26], [7.371, 9.084, 17.374], [3.702, 7.41, 23.26], [0.312, 9.36, 17.378], [8.948, 8.554, 23.684], [5.392, 4.674, 20.106], [6.288, 2.662, 16.888], [9.385, 7.702, 19.057], [9.052, 7.725, 17.032], [0.202, 2.163, 23.254], [1.952, 6.11, 23.626], [3.706, 3.634, 21.862], [1.952, 0.863, 23.627], [0.2, 0.915, 21.67], [3.437, 6.523, 18.304], [7.056, 5.523, 19.407], [7.198, 7.41, 23.261], [7.56, 6.317, 17.594], [1.97, 10.114, 16.352], [1.952, 9.997, 22.155], [6.245, 5.918, 16.104], [3.634, 8.102, 19.581], [8.082, 6.77, 15.24], [3.393, 2.644, 19.42], [1.895, 4.728, 19.856], [2.584, 3.938, 17.237], [3.71, 0.915, 21.672], [1.952, 8.553, 23.682], [3.829, 4.633, 18.925], [4.338, 2.816, 15.478], [7.199, 0.916, 21.673], [0.204, 3.635, 21.86], [5.449, 8.557, 23.689], [1.956, 4.749, 22.148], [8.952, 6.112, 23.628], [5.454, 3.31, 23.675], [9.125, 8.971, 15.25], [1.792, 3.458, 14.773], [9.326, 2.542, 15.09], [6.924, 4.162, 15.49], [5.323, 4.664, 17.472], [2.202, 6.534, 16.59], [2.397, 1.073, 17.681], [8.961, 2.441, 18.759], [1.131, 0.759, 15.075], [8.626, 0.536, 15.495], [0.234, 6.458, 17.244], [3.872, 8.304, 14.149], [5.318, 7.71, 15.548], [2.244, 10.0, 19.989], [5.471, 9.702, 16.596], [7.141, 8.946, 19.503], [4.808, 1.573, 13.743], [4.116, 10.295, 14.992], [6.606, 1.412, 15.135], [7.602, 2.985, 13.83]]}, "structure_after_r2SCAN": {"cell_angstrom": [10.5, 10.5, 29.0], "elements": "O O Si O O O O O O Si Si O Si Si Si O O O Si O O O Si O O O Si Si O O Si O O O Si O Si O O Si O O O O O Si O Si O Si Si O O Si Si Si O O O O O Si O O O O Si Si O O O O Hf O O Hf Hf O O Hf O O O Hf O O O O O O O O O Hf O O O Hf Hf O O Hf O Hf O O Hf O Hf O Hf O O O Hf O Hf Hf O O O O O Hf Hf O Hf Hf Hf Hf O O O O O O Hf O O O O Hf O O O O O O O In O In O In O In O O In In In O O In", "tags": "01111011100000101111101111100001011011100010001001100011011011101101010121122121111122211211222211222111122221212111122222112112111111221122222211111111111111111111", "positions_angstrom": [[4.499, 5.243, 8.136], [1.986, 2.384, 9.733], [5.167, 5.019, 12.209], [7.479, 8.495, 12.99], [3.079, 8.448, 12.181], [5.368, 9.921, 7.966], [6.674, 1.306, 12.527], [8.723, 0.372, 10.98], [9.904, 7.226, 10.376], [0.792, 3.009, 8.786], [7.914, 2.068, 6.512], [8.447, 5.785, 8.645], [2.76, 0.124, 5.772], [0.438, 2.083, 6.001], [8.558, 6.376, 10.121], [2.792, 8.955, 5.358], [1.277, 6.443, 11.964], [0.747, 1.278, 11.849], [0.096, 7.556, 11.813], [5.888, 6.456, 12.632], [9.721, 7.233, 13.143], [0.823, 3.657, 5.617], [4.013, 8.555, 10.887], [6.173, 0.805, 9.969], [7.315, 7.315, 10.543], [7.664, 2.747, 10.542], [2.048, 2.218, 11.345], [3.788, 9.513, 8.159], [1.086, 4.467, 8.067], [6.609, 2.054, 5.507], [2.963, 7.455, 6.189], [4.305, 7.183, 10.062], [4.731, 3.863, 5.882], [9.494, 0.527, 13.453], [4.196, 5.625, 9.658], [4.02, 1.155, 5.353], [2.227, 5.174, 11.666], [0.229, 9.188, 11.788], [5.486, 8.917, 11.513], [8.201, 5.135, 7.188], [9.337, 1.757, 5.759], [6.716, 5.608, 6.619], [3.52, 5.552, 15.27], [8.079, 3.522, 7.216], [2.84, 0.066, 7.391], [6.01, 0.874, 8.381], [5.279, 4.849, 10.593], [5.057, 2.26, 6.039], [9.622, 5.495, 6.418], [8.981, 3.559, 10.963], [7.298, 1.244, 11.05], [3.342, 8.028, 7.666], [1.396, 0.926, 5.311], [5.08, 5.308, 6.606], [3.039, 3.984, 15.492], [8.551, 7.894, 14.032], [7.493, 1.018, 7.702], [1.52, 3.709, 11.924], [3.583, 5.265, 12.549], [1.676, 6.366, 6.206], [2.702, 5.173, 10.111], [6.549, 7.766, 11.884], [10.055, 3.256, 9.792], [4.261, 6.503, 5.808], [3.483, 9.593, 9.763], [8.6, 5.116, 11.113], [0.707, 5.04, 6.555], [9.997, 0.133, 11.99], [0.707, 1.94, 7.583], [3.362, 1.779, 12.112], [5.08, 1.998, 7.652], [9.326, 3.164, 12.499], [8.797, 4.918, 21.961], [2.138, 8.321, 15.338], [3.57, 9.429, 17.708], [3.546, 2.332, 23.067], [7.046, 2.333, 23.069], [7.125, 3.656, 18.487], [5.294, 6.281, 23.442], [0.106, 9.607, 19.209], [10.297, 4.095, 18.198], [1.366, 7.808, 19.407], [8.79, 5.3, 19.873], [0.359, 2.338, 13.888], [0.042, 9.055, 21.685], [8.798, 3.476, 23.491], [3.545, 9.054, 21.682], [5.139, 1.198, 17.609], [5.06, 9.992, 19.832], [3.549, 6.333, 21.483], [5.748, 3.773, 12.995], [0.033, 1.401, 18.821], [7.04, 9.053, 21.684], [8.79, 10.167, 21.968], [7.043, 6.334, 21.483], [8.791, 1.033, 23.441], [7.903, 1.6, 17.157], [0.062, 6.068, 19.177], [5.293, 10.171, 21.972], [7.05, 3.804, 21.675], [1.794, 3.474, 23.485], [1.347, 2.879, 18.409], [5.658, 7.472, 19.289], [3.704, 0.857, 19.023], [8.733, 10.155, 19.843], [0.046, 6.335, 21.482], [5.298, 4.921, 21.96], [5.294, 1.036, 23.448], [0.042, 7.578, 23.072], [7.303, 9.252, 17.187], [3.544, 7.579, 23.071], [0.213, 9.534, 17.208], [8.789, 8.722, 23.496], [5.249, 4.838, 19.936], [6.197, 2.771, 16.806], [9.252, 7.856, 18.89], [8.911, 7.8, 16.884], [0.044, 2.331, 23.065], [1.793, 6.279, 23.438], [3.548, 3.803, 21.673], [1.794, 1.032, 23.438], [0.041, 1.084, 21.482], [3.299, 6.659, 18.143], [6.909, 5.676, 19.246], [7.04, 7.578, 23.072], [7.415, 6.437, 17.428], [1.916, 10.195, 16.227], [1.793, 10.166, 21.966], [6.119, 5.984, 15.936], [3.472, 8.254, 19.406], [7.973, 6.814, 15.08], [3.254, 2.801, 19.233], [1.744, 4.87, 19.688], [2.457, 4.118, 17.063], [3.551, 1.084, 21.484], [1.793, 8.722, 23.494], [3.692, 4.778, 18.782], [4.256, 2.915, 15.372], [7.041, 1.084, 21.485], [0.046, 3.804, 21.671], [5.291, 8.725, 23.5], [1.797, 4.918, 21.96], [8.794, 6.281, 23.44], [5.296, 3.478, 23.486], [9.063, 9.009, 15.119], [1.73, 3.598, 14.632], [9.303, 2.557, 15.032], [6.877, 4.225, 15.4], [5.212, 4.769, 17.334], [2.073, 6.586, 16.427], [2.268, 1.228, 17.499], [8.839, 2.58, 18.706], [1.174, 0.834, 14.885], [8.551, 0.569, 15.474], [0.1, 6.578, 17.077], [3.79, 8.362, 14.068], [5.267, 7.824, 15.426], [2.106, 10.144, 19.8], [5.382, 9.826, 16.46], [6.998, 9.115, 19.323], [4.767, 1.616, 13.688], [4.041, 10.363, 14.858], [6.522, 1.445, 15.081], [7.572, 3.016, 13.792]]}, "run_times": ["melt and quench of 2 cells with the learned potential PET-MAD, 64 runs (164 atoms): 2,241 to 4,167 s each on 4 vCPUs (AMD EPYC, Intel Xeon).", "r²SCAN relaxation, 127 runs (164 atoms): 98 to 1,196 s each on 16 vCPUs (AMD EPYC, Intel Xeon).", "HSE06 single point, 4 runs (164 atoms): 420 to 508 s each on 16 vCPUs (AMD EPYC)."]}